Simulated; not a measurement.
{"property": "XPS core-level shifts at a defect", "host": "monoclinic ZrO₂", "formula": "ZrO2", "space_group": "P2_1/c", "defect": "Ca on a site of Zr next to Nb on a site of Zr", "symbol": "Ca_Zr–Nb_Zr(-1)", "charge": -1, "series": ["Core-level shifts of Ca in monoclinic ZrO₂", "Core-level shifts of Nb in monoclinic ZrO₂", "Core-level shifts of the host's atoms around a guest on a site of Zr next to Nb on a site of Zr in monoclinic ZrO₂"], "method": "Every value is calculated by DFT, and not measured, in the plane-wave PAW program VASP 6.6.1. The cell has 144 sites, on a lattice from r²SCAN in our DFT code, with one mean-value k-point, a cutoff of 410 eV and the PAW files Ca_sv, Nb_sv, O and Zr_sv. The start is the lowest state of this charge in an earlier search of many sites, shapes and spins, in r²SCAN and HSE06. Its relaxation is in the meta-GGA r²SCAN, as a closed shell. That state's bonds, charges and core levels are used to choose at most three atoms, within 5.5 Å of the defect. On that structure, r²SCAN, the screened hybrid HSE06 and the GGA PBEsol give each one's binding energy as the difference of two total energies (ΔSCF), without and with a whole core hole. Its electron leaves the cell, the valence electrons relax, and the atoms and the other core electrons are held. The hole has no spin, and there is no spin–orbit coupling. Such an energy holds a constant of the PAW file, so only its shift is given, from a reference in the same supercell. Our own code aligns each cell with the perfect one by its far atoms' core levels, and takes out the potential of a charged defect's images, as Kumagai and Oba's point charges (Phys. Rev. B 89, 195205) in the crystal's calculated static permittivity. Bader charges are from critic2, with the smooth valence density summed in the whole density's basins, so they can differ from all-electron ones. The warm-ups start from neutral atoms' density, which in a charged cell draws a harmless warning from VASP's mixer (BRMIX).", "definitions": "A positive shift is to a higher binding energy. It's that between two peaks of one sample, with one Fermi level, in the limit of few defects. A defect that moves the Fermi level also moves all the peaks together, which isn't counted. A charged defect's own potential is counted, with no screening by free carriers or by a nearby defect of the other sign. The initial-state part is from the Kohn–Sham core level in the ground state, and the screening part is the rest, which is negative where the electrons screen the hole better than at the reference. The final state is the one that an SCF with a closed shell reached, and there are no satellites, widths or intensities. Few atoms lie beside a dilute defect, so a shift doesn't show that its peak could be seen. A small v is a vacancy.", "lab_check": "This method missed its lab check, whose mark was a mean miss of 25%. On 36 shifts of a host's atom with one or two known bonds changed, r²SCAN's mean miss was 0.63 eV, or 56% of the measured shifts' mean size (59% in HSE06 and 52% in PBEsol). Of the 34 that were measured at 0.3 eV or more, it gave 33 the right sign and 1 almost no shift, but it gave the smaller shift of Si–H in silicon the wrong sign. All are lines of O, C, Si, Ge or As, so no metal's line was checked, and none was measured at a lone defect in a bulk crystal. They are of the same bond at a surface, at an interface or in a film, where its strain, screening and charge differ. Our shift was too large in 13 of the 14 where our defect was charged (mostly O–H), and too small in 15 of the 22 where it was neutral. On 6 shifts between two forms of a guest, mostly in heavily doped or implanted samples, r²SCAN's mean miss was 2.55 eV (89%), with every sign right. Most of that miss is from two shifts in SiO₂ between forms of opposite charge, which it made about 2.5 times too large.", "known_error": "In our tests in r²SCAN, a cell about twice as large moved 35 shifts at 16 charged defects by a mean 0.02 eV (1.5% of their mean size) and at most 0.08, and 12 shifts at 6 neutral ones by a mean 0.04 eV (6%) and at most 0.15, at a deep defect in silicon. A cutoff of 600 eV with harder PAW files for the light elements moved 20 shifts by a mean 0.01 eV (0.7%). Like atoms' core levels in the perfect cells differ by up to 0.04 eV, and mostly by under 0.01, so a shift of under 0.1 eV means little. Searching 61 defects again, with three times the random moves, found a lower state at 7 of their 183 stable charges (4%).", "lines": [{"line": "Ca 2p", "atom": "Ca1", "which": "the defect's own Ca", "neighbours_in_r²SCAN": "7 O at 2.20 to 2.38 Å", "Bader_charge_in_r²SCAN_e": 1.57, "against": "the line of Ca_Zr(-2) in the same crystal", "shift_eV": {"r²SCAN": 0.3, "HSE06": 0.3, "PBEsol": 0.28}, "agreement_between_methods": "The three methods agree on the sign. They span 0.02 eV, or 7% of their mean size.", "parts_in_r²SCAN_eV": {"initial_state": 0.29, "screening": 0.01}, "alignment_and_images_included_in_r²SCAN_eV": 0.16, "reference_sites_in_r²SCAN": [{"neighbours": "7 O at 2.21 to 2.41 Å", "Bader_charge_e": 1.56}]}, {"line": "Nb 3d", "atom": "Nb2", "which": "the defect's own Nb", "neighbours_in_r²SCAN": "7 O at 1.85 to 2.27 Å", "Bader_charge_in_r²SCAN_e": 2.8, "against": "the line of Nb_Zr(+1) in the same crystal", "shift_eV": {"r²SCAN": -0.5, "HSE06": -0.53, "PBEsol": -0.48}, "agreement_between_methods": "The three methods agree on the sign. They span 0.05 eV, or 10% of their mean size.", "parts_in_r²SCAN_eV": {"initial_state": -0.55, "screening": 0.05}, "alignment_and_images_included_in_r²SCAN_eV": -0.38, "reference_sites_in_r²SCAN": [{"neighbours": "7 O at 1.92 to 2.26 Å", "Bader_charge_e": 2.83}]}, {"line": "O 1s", "atom": "O3", "which": "the O whose bonds the defect changes most, or one of several such, which is on or near a site of its own, 1.9 Å from the nearest part of the defect", "neighbours_in_r²SCAN": "1 Nb at 1.85 Å, 1 Zr at 2.19 Å and 1 Ca at 2.28 Å", "Bader_charge_in_r²SCAN_e": -1.17, "against": "the line of O on the same kind of site in the perfect crystal", "shift_eV": {"r²SCAN": -0.07, "HSE06": -0.06, "PBEsol": -0.08}, "shift_from_the_mean_line_of_all_its_sites_eV": {"r²SCAN": -0.29, "HSE06": -0.31, "PBEsol": -0.31}, "agreement_between_methods": "The three methods agree that it's within 0.1 eV of zero. They span 0.02 eV.", "parts_in_r²SCAN_eV": {"initial_state": 0.11, "screening": -0.18}, "alignment_and_images_included_in_r²SCAN_eV": -0.22, "reference_sites_in_r²SCAN": [{"share": 0.5, "neighbours": "4 Zr at 2.15 to 2.27 Å", "Bader_charge_e": -1.36, "shift_from_the_mean_eV": 0.22}, {"is_this_atom's": true, "share": 0.5, "neighbours": "3 Zr at 2.05 to 2.16 Å", "Bader_charge_e": -1.3, "shift_from_the_mean_eV": -0.22}]}], "structure_in_r²SCAN": {"shape": "One Ca lies on a 7-fold site of Zr, with 7 O at 2.20 to 2.38 Å. One Nb lies on a 7-fold site of Zr, with 7 O at 1.85 to 2.27 Å. Those two atoms are 3.97 Å apart.", "largest_force_eV_per_Å": 0.03, "triplet_above_the_closed_shell_at_this_structure_and_k_point_eV": 3.89, "nearest_and_most_shifted_atoms": {"columns": "atom, x, y and z (Å from the defect's middle), Bader charge (e), and initial-state shift (eV; Ca 2p, Nb 3d, O 1s and Zr 3d) from its own site in the perfect crystal, or for one of the defect's own atoms from its reference", "rows": ["Ca1 1.443 1.347 -0.218 +1.57 +0.29", "Nb2 -1.443 -1.346 0.218 +2.80 -0.55", "O3 0.091 -0.346 0.503 -1.17 +0.11", "O4 -0.350 -2.799 -0.460 -1.24 +0.43", "O5 -2.133 0.081 -1.127 -1.32 +0.12", "O6 -0.766 -1.984 2.099 -1.27 +0.07", "O7 -3.007 -2.410 1.149 -1.33 +0.09", "O8 -0.426 2.451 -0.570 -1.28 -0.65", "O9 -2.602 -2.374 -1.425 -1.34 +0.00", "O10 -2.554 0.216 1.434 -1.34 -0.07", "O11 2.185 2.887 1.292 -1.35 -0.55", "O12 0.629 0.586 -2.250 -1.29 -0.60", "O13 3.120 0.104 -1.298 -1.36 -0.62", "O14 2.632 2.945 -1.483 -1.34 -0.43", "O15 2.589 0.172 1.500 -1.35 -0.44", "Zr16 -1.011 1.744 -2.413 +2.64 -0.36", "Zr17 -1.494 3.903 0.201 +2.64 -0.37"]}, "references": {"Ca_Zr(-2)": "One Ca lies on a 7-fold site of Zr, with 7 O at 2.21 to 2.41 Å.", "Nb_Zr(+1)": "One Nb lies on a 7-fold site of Zr, with 7 O at 1.92 to 2.26 Å."}, "primitive_cell_Å": ["5.1534 0.0000 -0.0098", "0.0000 5.2249 0.0000", "-0.8617 0.0000 5.2606"], "supercell_matrix": [[-1, -2, -1], [1, -2, 1], [-2, 1, 1]], "nearest_image_Å": 12.5}, "run_times": ["r²SCAN relaxation in VASP, with core levels and a triplet's single point, 3 runs (144 atoms): 763 to 1,502 s each on 16 vCPUs (AMD EPYC, Intel Xeon).", "r²SCAN relaxation of the perfect cell in VASP, with core levels and Bader charges (144 atoms): 405 s on 16 vCPUs (AMD EPYC).", "r²SCAN single point in VASP, and its Bader charges in critic2, 4 runs (144 atoms): 184 to 431 s each on 16 vCPUs (AMD EPYC, Intel Xeon).", "r²SCAN single points without a core hole and with each, in VASP, from a semilocal warm-up, 4 runs (144 atoms): 598 to 1,166 s each on 16 vCPUs (AMD EPYC).", "HSE06 single point without a core hole, in VASP, from a semilocal warm-up, 4 runs (144 atoms): 890 to 1,351 s each on 16 vCPUs (AMD EPYC, Intel Xeon).", "HSE06 single point with a core hole, in VASP, from a semilocal warm-up, 7 runs (144 atoms): 866 to 1,295 s each on 16 vCPUs (AMD EPYC, Intel Xeon).", "PBEsol single points without a core hole and with each, in VASP, from a semilocal warm-up, 4 runs (144 atoms): 247 to 576 s each on 16 vCPUs (AMD EPYC, Intel Xeon).", "PBEsol single point without a core hole, in VASP, from a semilocal warm-up (144 atoms): 140 s on 16 vCPUs (AMD EPYC)."]}